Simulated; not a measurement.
{"material": "amorphous Hf₀.₅La₀.₅O₁.₅N₀.₁₇ on 4H-SiC", "family": "amorphous insulators on GaN and silicon carbide", "design": {"channel": "4H-SiC", "host": "La", "guest": "Hf", "share": 0.5, "nitrogen": 0.1}, "what": "one periodic stack of amorphous Hf₀.₅La₀.₅O₁.₅N₀.₁₇ and 4H-SiC(0001), with two interfaces", "formula": "Hf17La17C120H24N7O61Si120", "method": "Quenched from the melt with the learned potential PET-MAD, and partly relaxed in r²SCAN with the channel's inner planes held. The barriers use this stack's line-up, HSE06 edges for the channel, and dielectric-dependent PBE0 edges for the vibrating glass. The channel is two mirrored halves, whose backs are capped with hydrogen and face each other across a gap.", "check_against_measurements": {"summary": "Barriers for holes were compared with 18 photoemission values from three groups, mostly of simple oxides on GaN. A change of insulator within one group's values was 0.63 eV off, against 1.03 eV for predicting no change, but among the metal oxides alone it was hardly better than predicting no change. Barriers for electrons failed the same check (1.6 eV off, no better than no change), and oxynitrides, the interface's own dipole and the other properties are unchecked.", "properties": {"barrier for holes": {"bar": "missed, with an error in a change of 0.63 eV, where 0.5 was allowed and predicting no change gives 1.03", "least_change_taken_as_resolved": "0.65 eV"}}, "failed": {"barrier for electrons": "an error in a change of 1.63 eV, against a bar of 0.50 and 1.60 for predicting no change"}}, "known_limit": "Against 12 measured cases on GaN and SiC, ten of this method's conduction edges were within about 0.8 eV, as often high as low. MgO's was about 3 eV too low, and that of an oxide of Al and Ti 1.5 eV too high. So a change in the barrier for electrons between insulators was no better than predicting none.", "caveats": ["By our own rule, a cell is partly crystallised if its cations' strongest Bragg peak is over half a perfect crystal's. Glassy ones have 0.15 to 0.4 of it, and some lie between.", "The hybrid's gaps of these glasses can miss those of real films by about 2 eV either way. Silica's is 9.9 eV against a measured 8.9 (Afanas'ev and Stesmans, 2000), and MgO's barriers on GaN are 2.3 eV for holes and 0.1 for electrons, against a measured 1.2 and 2.8 (Supardan and colleagues, 2019)."], "against_photoemission": "This very pair wasn't compared. In the check's Al₂Hf₂O₇ on 4H-SiC, the insulator's conduction edge over the channel's valence edge is 0.24 eV below one group's measured value, and the barrier for holes is 1.01 eV above one group's measured value. In the check's HfO₂ on 4H-SiC, the insulator's conduction edge over the channel's valence edge is 0.23 eV above one group's measured value, and the barrier for holes is 0.57 eV above one group's measured value. Nitrogen moves the valence edge, and this design may miss by another amount.", "quench_ps": 13.8, "partly_crystallised": false, "strongest_bragg_peak_of_the_cations": 0.313, "barriers_ev": {"electrons": 0.484, "holes": 1.303}, "r2scan_gap_at_one_k_point_ev": 1.265, "largest_force_left_ev_angstrom": 0.145, "structure_from_learned_potential": {"lattice_angstrom": [[9.228, 5.328, 0.0], [-9.228, 5.328, 0.0], [0.0, 0.0, 45.143]], "sites_fractional": [["Si", 0.0013, 0.5008, 0.6064], ["Si", 0.1725, 0.8357, 0.6078], ["Si", 0.0072, 0.0024, 0.6089], ["Si", 0.1674, 0.3349, 0.6087], ["Si", 0.3332, 0.6672, 0.6036], ["Si", 0.3373, 0.1725, 0.609], ["Si", 0.498, 0.5031, 0.6075], ["Si", 0.6666, 0.8335, 0.6073], ["Si", 0.501, 0.0036, 0.6073], ["Si", 0.6679, 0.3438, 0.6053], ["Si", 0.8387, 0.6722, 0.6059], ["Si", 0.8336, 0.1663, 0.6096], ["C", 0.1671, 0.6682, 0.5921], ["C", 0.3359, 0.0041, 0.5935], ["C", 0.1688, 0.1694, 0.5939], ["C", 0.3319, 0.5, 0.5925], ["C", 0.5022, 0.837, 0.5928], ["C", 0.4993, 0.3373, 0.5925], ["C", 0.6683, 0.6684, 0.5932], ["C", 0.8365, 0.0011, 0.5947], ["C", 0.6691, 0.1716, 0.5943], ["C", 0.8373, 0.5053, 0.5919], ["C", 0.0054, 0.8373, 0.5932], ["C", 0.9996, 0.3322, 0.5942], ["Si", 0.1667, 0.6669, 0.5508], ["Si", 0.3336, 0.0011, 0.5518], ["Si", 0.1668, 0.1669, 0.5521], ["Si", 0.3328, 0.4995, 0.5511], ["Si", 0.5001, 0.8337, 0.551], ["Si", 0.4992, 0.3336, 0.5513], ["Si", 0.667, 0.6669, 0.5514], ["Si", 0.8344, 0.0005, 0.5522], ["Si", 0.6671, 0.1674, 0.5519], ["Si", 0.834, 0.501, 0.5508], ["Si", 0.0012, 0.8345, 0.5515], ["Si", 0.9996, 0.3323, 0.552], ["C", 0.1667, 0.5, 0.5375], ["C", 0.3333, 0.8333, 0.5375], ["C", 0.1667, 1.0, 0.5375], ["C", 0.3333, 0.3333, 0.5375], ["C", 0.5, 0.6667, 0.5375], ["C", 0.5, 0.1667, 0.5375], ["C", 0.6667, 0.5, 0.5375], ["C", 0.8333, 0.8333, 0.5375], ["C", 0.6667, 1.0, 0.5375], ["C", 0.8333, 0.3333, 0.5375], ["C", 0.0, 0.6667, 0.5375], ["C", 0.0, 0.1667, 0.5375], ["Si", 0.1667, 0.5, 0.4955], ["Si", 0.3333, 0.8333, 0.4955], ["Si", 0.1667, 1.0, 0.4955], ["Si", 0.3333, 0.3333, 0.4955], ["Si", 0.5, 0.6667, 0.4955], ["Si", 0.5, 0.1667, 0.4955], ["Si", 0.6667, 0.5, 0.4955], ["Si", 0.8333, 0.8333, 0.4955], ["Si", 0.6667, 1.0, 0.4955], ["Si", 0.8333, 0.3333, 0.4955], ["Si", 0.0, 0.6667, 0.4955], ["Si", 0.0, 0.1667, 0.4955], ["C", 0.1667, 0.6667, 0.4815], ["C", 0.3333, 0.0, 0.4815], ["C", 0.1667, 0.1667, 0.4815], ["C", 0.3333, 0.5, 0.4815], ["C", 0.5, 0.8333, 0.4815], ["C", 0.5, 0.3333, 0.4815], ["C", 0.6667, 0.6667, 0.4815], ["C", 0.8333, 0.0, 0.4815], ["C", 0.6667, 0.1667, 0.4815], ["C", 0.8333, 0.5, 0.4815], ["C", 0.0, 0.8333, 0.4815], ["C", 0.0, 0.3333, 0.4815], ["Si", 0.1667, 0.6667, 0.4397], ["Si", 0.3333, 0.0, 0.4397], ["Si", 0.1667, 0.1667, 0.4397], ["Si", 0.3333, 0.5, 0.4397], ["Si", 0.5, 0.8333, 0.4397], ["Si", 0.5, 0.3333, 0.4397], ["Si", 0.6667, 0.6667, 0.4397], ["Si", 0.8333, 0.0, 0.4397], ["Si", 0.6667, 0.1667, 0.4397], ["Si", 0.8333, 0.5, 0.4397], ["Si", 0.0, 0.8333, 0.4397], ["Si", 0.0, 0.3333, 0.4397], ["C", 1.0, 0.5, 0.4259], ["C", 0.1667, 0.8333, 0.4259], ["C", 0.0, 0.0, 0.4259], ["C", 0.1667, 0.3333, 0.4259], ["C", 0.3333, 0.6667, 0.4259], ["C", 0.3333, 0.1667, 0.4259], ["C", 0.5, 0.5, 0.4259], ["C", 0.6667, 0.8333, 0.4259], ["C", 0.5, 1.0, 0.4259], ["C", 0.6667, 0.3333, 0.4259], ["C", 0.8333, 0.6667, 0.4259], ["C", 0.8333, 0.1667, 0.4259], ["Si", 1.0, 0.5, 0.384], ["Si", 0.1667, 0.8333, 0.384], ["Si", 0.0, 0.0, 0.384], ["Si", 0.1667, 0.3333, 0.384], ["Si", 0.3333, 0.6667, 0.384], ["Si", 0.3333, 0.1667, 0.384], ["Si", 0.5, 0.5, 0.384], ["Si", 0.6667, 0.8333, 0.384], ["Si", 0.5, 1.0, 0.384], ["Si", 0.6667, 0.3333, 0.384], ["Si", 0.8333, 0.6667, 0.384], ["Si", 0.8333, 0.1667, 0.384], ["C", 0.1667, 0.6667, 0.37], ["C", 0.3333, 0.0, 0.37], ["C", 0.1667, 0.1667, 0.37], ["C", 0.3333, 0.5, 0.37], ["C", 0.5, 0.8333, 0.37], ["C", 0.5, 0.3333, 0.37], ["C", 0.6667, 0.6667, 0.37], ["C", 0.8333, 0.0, 0.37], ["C", 0.6667, 0.1667, 0.37], ["C", 0.8333, 0.5, 0.37], ["C", 0.0, 0.8333, 0.37], ["C", 0.0, 0.3333, 0.37], ["H", 0.1667, 0.6667, 0.3463], ["H", 0.3333, 0.0, 0.3463], ["H", 0.1667, 0.1667, 0.3463], ["H", 0.3333, 0.5, 0.3463], ["H", 0.5, 0.8333, 0.3463], ["H", 0.5, 0.3333, 0.3463], ["H", 0.6667, 0.6667, 0.3463], ["H", 0.8333, 0.0, 0.3463], ["H", 0.6667, 0.1667, 0.3463], ["H", 0.8333, 0.5, 0.3463], ["H", 0.0, 0.8333, 0.3463], ["H", 0.0, 0.3333, 0.3463], ["Si", 0.0029, 0.5041, 0.9985], ["Si", 0.167, 0.8347, 0.0018], ["Si", 0.007, 0.0027, 0.9999], ["Si", 0.1678, 0.3362, 0.9987], ["Si", 0.3339, 0.6698, 0.9997], ["Si", 0.3372, 0.1705, 0.9999], ["Si", 0.5004, 0.5052, 0.9997], ["Si", 0.6699, 0.8396, 0.9989], ["Si", 0.4967, 0.001, 0.9991], ["Si", 0.6681, 0.339, 0.0014], ["Si", 0.8359, 0.6715, 1.0], ["Si", 0.8319, 0.171, 0.0001], ["C", 0.1678, 0.668, 0.0139], ["C", 0.3339, 0.0024, 0.0141], ["C", 0.1708, 0.1717, 0.0133], ["C", 0.3327, 0.503, 0.0135], ["C", 0.5013, 0.8366, 0.013], ["C", 0.501, 0.3377, 0.0141], ["C", 0.6688, 0.6721, 0.013], ["C", 0.8372, 0.0048, 0.0128], ["C", 0.664, 0.1676, 0.0135], ["C", 0.8368, 0.5043, 0.0138], ["C", 0.0015, 0.8355, 0.0148], ["C", 0.0007, 0.3362, 0.013], ["Si", 0.1666, 0.6663, 0.0558], ["Si", 0.3337, 0.0006, 0.0559], ["Si", 0.1675, 0.1679, 0.0555], ["Si", 0.3329, 0.5003, 0.0555], ["Si", 0.5002, 0.8338, 0.0554], ["Si", 0.4999, 0.3341, 0.0558], ["Si", 0.667, 0.6678, 0.0554], ["Si", 0.834, 0.0007, 0.0553], ["Si", 0.6659, 0.1664, 0.0557], ["Si", 0.8344, 0.501, 0.0557], ["Si", 0.0, 0.8336, 0.0561], ["Si", 0.0003, 0.334, 0.0554], ["C", 0.1667, 0.5, 0.0696], ["C", 0.3333, 0.8333, 0.0696], ["C", 0.1667, 1.0, 0.0696], ["C", 0.3333, 0.3333, 0.0696], ["C", 0.5, 0.6667, 0.0696], ["C", 0.5, 0.1667, 0.0696], ["C", 0.6667, 0.5, 0.0696], ["C", 0.8333, 0.8333, 0.0696], ["C", 0.6667, 1.0, 0.0696], ["C", 0.8333, 0.3333, 0.0696], ["C", 0.0, 0.6667, 0.0696], ["C", 0.0, 0.1667, 0.0696], ["Si", 0.1667, 0.5, 0.1116], ["Si", 0.3333, 0.8333, 0.1116], ["Si", 0.1667, 1.0, 0.1116], ["Si", 0.3333, 0.3333, 0.1116], ["Si", 0.5, 0.6667, 0.1116], ["Si", 0.5, 0.1667, 0.1116], ["Si", 0.6667, 0.5, 0.1116], ["Si", 0.8333, 0.8333, 0.1116], ["Si", 0.6667, 1.0, 0.1116], ["Si", 0.8333, 0.3333, 0.1116], ["Si", 0.0, 0.6667, 0.1116], ["Si", 0.0, 0.1667, 0.1116], ["C", 0.1667, 0.6667, 0.1255], ["C", 0.3333, 0.0, 0.1255], ["C", 0.1667, 0.1667, 0.1255], ["C", 0.3333, 0.5, 0.1255], ["C", 0.5, 0.8333, 0.1255], ["C", 0.5, 0.3333, 0.1255], ["C", 0.6667, 0.6667, 0.1255], ["C", 0.8333, 0.0, 0.1255], ["C", 0.6667, 0.1667, 0.1255], ["C", 0.8333, 0.5, 0.1255], ["C", 0.0, 0.8333, 0.1255], ["C", 0.0, 0.3333, 0.1255], ["Si", 0.1667, 0.6667, 0.1673], ["Si", 0.3333, 0.0, 0.1673], ["Si", 0.1667, 0.1667, 0.1673], ["Si", 0.3333, 0.5, 0.1673], ["Si", 0.5, 0.8333, 0.1673], ["Si", 0.5, 0.3333, 0.1673], ["Si", 0.6667, 0.6667, 0.1673], ["Si", 0.8333, 0.0, 0.1673], ["Si", 0.6667, 0.1667, 0.1673], ["Si", 0.8333, 0.5, 0.1673], ["Si", 0.0, 0.8333, 0.1673], ["Si", 0.0, 0.3333, 0.1673], ["C", 1.0, 0.5, 0.1812], ["C", 0.1667, 0.8333, 0.1812], ["C", 0.0, 0.0, 0.1812], ["C", 0.1667, 0.3333, 0.1812], ["C", 0.3333, 0.6667, 0.1812], ["C", 0.3333, 0.1667, 0.1812], ["C", 0.5, 0.5, 0.1812], ["C", 0.6667, 0.8333, 0.1812], ["C", 0.5, 1.0, 0.1812], ["C", 0.6667, 0.3333, 0.1812], ["C", 0.8333, 0.6667, 0.1812], ["C", 0.8333, 0.1667, 0.1812], ["Si", 1.0, 0.5, 0.2231], ["Si", 0.1667, 0.8333, 0.2231], ["Si", 0.0, 0.0, 0.2231], ["Si", 0.1667, 0.3333, 0.2231], ["Si", 0.3333, 0.6667, 0.2231], ["Si", 0.3333, 0.1667, 0.2231], ["Si", 0.5, 0.5, 0.2231], ["Si", 0.6667, 0.8333, 0.2231], ["Si", 0.5, 1.0, 0.2231], ["Si", 0.6667, 0.3333, 0.2231], ["Si", 0.8333, 0.6667, 0.2231], ["Si", 0.8333, 0.1667, 0.2231], ["C", 0.1667, 0.6667, 0.2371], ["C", 0.3333, 0.0, 0.2371], ["C", 0.1667, 0.1667, 0.2371], ["C", 0.3333, 0.5, 0.2371], ["C", 0.5, 0.8333, 0.2371], ["C", 0.5, 0.3333, 0.2371], ["C", 0.6667, 0.6667, 0.2371], ["C", 0.8333, 0.0, 0.2371], ["C", 0.6667, 0.1667, 0.2371], ["C", 0.8333, 0.5, 0.2371], ["C", 0.0, 0.8333, 0.2371], ["C", 0.0, 0.3333, 0.2371], ["H", 0.1667, 0.6667, 0.2608], ["H", 0.3333, 0.0, 0.2608], ["H", 0.1667, 0.1667, 0.2608], ["H", 0.3333, 0.5, 0.2608], ["H", 0.5, 0.8333, 0.2608], ["H", 0.5, 0.3333, 0.2608], ["H", 0.6667, 0.6667, 0.2608], ["H", 0.8333, 0.0, 0.2608], ["H", 0.6667, 0.1667, 0.2608], ["H", 0.8333, 0.5, 0.2608], ["H", 0.0, 0.8333, 0.2608], ["H", 0.0, 0.3333, 0.2608], ["Hf", 0.9946, 0.5812, 0.7984], ["O", 0.8463, 0.6768, 0.6427], ["O", 0.8419, 0.2079, 0.859], ["La", 0.5394, 0.404, 0.802], ["O", 0.4863, 0.4331, 0.8647], ["O", 0.3962, 0.5343, 0.7927], ["La", 0.7663, 0.2075, 0.811], ["La", 0.3869, 0.7799, 0.6711], ["O", 0.431, 0.6526, 0.9143], ["Hf", 0.3315, 0.351, 0.6731], ["O", 0.6748, 0.9612, 0.9033], ["O", 0.3471, 0.1507, 0.9044], ["O", 0.4964, 0.5045, 0.9641], ["O", 0.6526, 0.7347, 0.861], ["O", 0.1298, 0.3255, 0.8405], ["O", 0.3327, 0.6622, 0.8497], ["O", 0.7026, 0.6991, 0.699], ["O", 0.8342, 0.5321, 0.9108], ["O", 0.3404, 0.9653, 0.7022], ["O", 0.6755, 0.6123, 0.7656], ["Hf", 0.9938, 0.6769, 0.937], ["O", 0.3204, 0.7573, 0.7477], ["O", 0.6723, 0.3713, 0.6409], ["O", 0.3338, 0.6737, 0.9626], ["O", 0.1508, 0.6514, 0.6985], ["Hf", 0.2858, 0.0118, 0.8025], ["La", 0.8179, 0.9329, 0.6787], ["La", 0.8483, 0.8343, 0.7862], ["O", 0.6285, 0.8654, 0.7681], ["Hf", 0.518, 0.8497, 0.9338], ["O", 0.479, 0.0437, 0.7915], ["La", 0.913, 0.0596, 0.9302], ["O", 0.477, 0.987, 0.9619], ["O", 0.214, 0.1641, 0.7024], ["Hf", 0.0333, 0.3861, 0.8712], ["N", 0.284, 0.2103, 0.8044], ["Hf", 0.4385, 0.5903, 0.8734], ["N", 0.0682, 0.4459, 0.7859], ["Hf", 0.2942, 0.9907, 0.9343], ["O", 0.9703, 0.3073, 0.9136], ["O", 0.856, 0.9958, 0.8184], ["Hf", 0.1668, 0.8117, 0.7328], ["O", 0.525, 0.3831, 0.6959], ["Hf", 0.2005, 0.5024, 0.933], ["N", 0.4893, 0.506, 0.6449], ["Hf", 0.771, 0.9606, 0.8592], ["La", 0.7302, 0.4498, 0.738], ["O", 0.85, 0.6803, 0.9638], ["N", 0.01, 0.5109, 0.9595], ["O", 0.6413, 0.307, 0.8391], ["O", 0.119, 0.5868, 0.9026], ["Hf", 0.663, 0.5403, 0.6697], ["La", 0.5135, 0.3675, 0.9299], ["O", 0.2928, 0.0107, 0.8482], ["La", 0.527, 0.6591, 0.7356], ["O", 0.8712, 0.6795, 0.8185], ["O", 0.1898, 0.7804, 0.8093], ["Hf", 0.0073, 0.6561, 0.6702], ["La", 0.2174, 0.1807, 0.8641], ["O", 0.166, 0.8324, 0.9651], ["O", 0.0222, 0.0009, 0.9642], ["O", 0.1615, 0.2868, 0.755], ["O", 0.8227, 0.4986, 0.69], ["O", 0.5903, 0.8949, 0.702], ["O", 0.9656, 0.0331, 0.8804], ["O", 0.6708, 0.8578, 0.9622], ["La", 0.1153, 0.4661, 0.7331], ["O", 0.8231, 0.1558, 0.646], ["N", 0.1781, 0.829, 0.6454], ["O", 0.1664, 0.3427, 0.962], ["N", 0.3364, 0.1781, 0.6466], ["O", 0.3196, 0.4973, 0.7049], ["O", 0.7297, 0.2277, 0.7242], ["O", 0.8207, 0.1788, 0.9633], ["O", 0.5998, 0.972, 0.8386], ["La", 0.5427, 0.106, 0.8729], ["O", 0.6512, 0.2585, 0.9099], ["Hf", 0.2683, 0.1831, 0.7464], ["O", 0.1091, 0.8534, 0.9101], ["O", 0.5026, 0.9985, 0.6435], ["La", 0.5403, 0.0096, 0.7409], ["O", 0.1784, 0.3416, 0.6446], ["O", 0.0038, 0.5095, 0.642], ["O", 0.6557, 0.8286, 0.6433], ["Hf", 0.8216, 0.3369, 0.9367], ["La", 0.188, 0.767, 0.8668], ["O", 0.9986, 0.6389, 0.7536], ["La", 0.6647, 0.2083, 0.6732], ["O", 0.7826, 0.414, 0.7878], ["Hf", 0.209, 0.0047, 0.6724], ["O", 0.9843, 0.5206, 0.8465], ["O", 0.4789, 0.2901, 0.7548], ["O", 0.0403, 0.8318, 0.6988], ["N", 0.1796, 0.9733, 0.7605], ["O", 0.3873, 0.9049, 0.9078], ["Hf", 0.2003, 0.3645, 0.7983], ["O", 0.0172, 0.9955, 0.6455], ["La", 0.7599, 0.5397, 0.8616], ["La", 0.4294, 0.7812, 0.8039], ["O", 0.3488, 0.1648, 0.9634], ["O", 0.6733, 0.3455, 0.9651], ["O", 0.2339, 0.4121, 0.8935]]}, "structure_after_r2scan": {"lattice_angstrom": [[9.228, 5.328, 0.0], [-9.228, 5.328, 0.0], [0.0, 0.0, 45.143]], "sites_fractional": [["Si", 0.9989, 0.4967, 0.6065], ["Si", 0.1707, 0.8349, 0.6083], ["Si", 0.0059, 0.0002, 0.6089], ["Si", 0.1647, 0.3315, 0.6087], ["Si", 0.3324, 0.6644, 0.5973], ["Si", 0.3359, 0.1703, 0.6096], ["Si", 0.4992, 0.5004, 0.6078], ["Si", 0.6661, 0.8302, 0.6072], ["Si", 0.4976, 0.0002, 0.6075], ["Si", 0.6662, 0.3412, 0.6058], ["Si", 0.8371, 0.6696, 0.606], ["Si", 0.833, 0.1631, 0.6093], ["C", 0.1659, 0.6659, 0.5925], ["C", 0.3341, 0.0019, 0.5937], ["C", 0.1678, 0.1677, 0.5941], ["C", 0.3316, 0.4973, 0.5927], ["C", 0.5005, 0.8339, 0.5928], ["C", 0.4983, 0.3347, 0.5926], ["C", 0.6673, 0.6661, 0.5931], ["C", 0.835, 0.9984, 0.5946], ["C", 0.6673, 0.1686, 0.5948], ["C", 0.836, 0.5026, 0.5922], ["C", 0.0039, 0.8349, 0.5934], ["C", 0.9985, 0.3299, 0.5941], ["Si", 0.1657, 0.6667, 0.5502], ["Si", 0.3333, 0.0013, 0.5519], ["Si", 0.1665, 0.1663, 0.5522], ["Si", 0.3328, 0.4982, 0.5504], ["Si", 0.5006, 0.8341, 0.5502], ["Si", 0.4993, 0.3332, 0.5515], ["Si", 0.6673, 0.6663, 0.5515], ["Si", 0.8347, 0.9998, 0.5522], ["Si", 0.6667, 0.1674, 0.5521], ["Si", 0.8334, 0.5002, 0.551], ["Si", 0.0011, 0.8345, 0.5517], ["Si", 0.999, 0.3314, 0.552], ["C", 0.1667, 0.5, 0.5375], ["C", 0.3333, 0.8333, 0.5375], ["C", 0.1667, 1.0, 0.5375], ["C", 0.3333, 0.3333, 0.5375], ["C", 0.5, 0.6667, 0.5375], ["C", 0.5, 0.1667, 0.5375], ["C", 0.6667, 0.5, 0.5375], ["C", 0.8333, 0.8333, 0.5375], ["C", 0.6667, 1.0, 0.5375], ["C", 0.8333, 0.3333, 0.5375], ["C", 0.0, 0.6667, 0.5375], ["C", 0.0, 0.1667, 0.5375], ["Si", 0.1667, 0.5, 0.4955], ["Si", 0.3333, 0.8333, 0.4955], ["Si", 0.1667, 1.0, 0.4955], ["Si", 0.3333, 0.3333, 0.4955], ["Si", 0.5, 0.6667, 0.4955], ["Si", 0.5, 0.1667, 0.4955], ["Si", 0.6667, 0.5, 0.4955], ["Si", 0.8333, 0.8333, 0.4955], ["Si", 0.6667, 1.0, 0.4955], ["Si", 0.8333, 0.3333, 0.4955], ["Si", 0.0, 0.6667, 0.4955], ["Si", 0.0, 0.1667, 0.4955], ["C", 0.1667, 0.6667, 0.4815], ["C", 0.3333, 0.0, 0.4815], ["C", 0.1667, 0.1667, 0.4815], ["C", 0.3333, 0.5, 0.4815], ["C", 0.5, 0.8333, 0.4815], ["C", 0.5, 0.3333, 0.4815], ["C", 0.6667, 0.6667, 0.4815], ["C", 0.8333, 0.0, 0.4815], ["C", 0.6667, 0.1667, 0.4815], ["C", 0.8333, 0.5, 0.4815], ["C", 0.0, 0.8333, 0.4815], ["C", 0.0, 0.3333, 0.4815], ["Si", 0.1667, 0.6667, 0.4397], ["Si", 0.3333, 0.0, 0.4397], ["Si", 0.1667, 0.1667, 0.4397], ["Si", 0.3333, 0.5, 0.4397], ["Si", 0.5, 0.8333, 0.4397], ["Si", 0.5, 0.3333, 0.4397], ["Si", 0.6667, 0.6667, 0.4397], ["Si", 0.8333, 0.0, 0.4397], ["Si", 0.6667, 0.1667, 0.4397], ["Si", 0.8333, 0.5, 0.4397], ["Si", 0.0, 0.8333, 0.4397], ["Si", 0.0, 0.3333, 0.4397], ["C", 1.0, 0.5, 0.4259], ["C", 0.1667, 0.8333, 0.4259], ["C", 0.0, 0.0, 0.4259], ["C", 0.1667, 0.3333, 0.4259], ["C", 0.3333, 0.6667, 0.4259], ["C", 0.3333, 0.1667, 0.4259], ["C", 0.5, 0.5, 0.4259], ["C", 0.6667, 0.8333, 0.4259], ["C", 0.5, 1.0, 0.4259], ["C", 0.6667, 0.3333, 0.4259], ["C", 0.8333, 0.6667, 0.4259], ["C", 0.8333, 0.1667, 0.4259], ["Si", 1.0, 0.5, 0.384], ["Si", 0.1667, 0.8333, 0.384], ["Si", 0.0, 0.0, 0.384], ["Si", 0.1667, 0.3333, 0.384], ["Si", 0.3333, 0.6667, 0.384], ["Si", 0.3333, 0.1667, 0.384], ["Si", 0.5, 0.5, 0.384], ["Si", 0.6667, 0.8333, 0.384], ["Si", 0.5, 1.0, 0.384], ["Si", 0.6667, 0.3333, 0.384], ["Si", 0.8333, 0.6667, 0.384], ["Si", 0.8333, 0.1667, 0.384], ["C", 0.1667, 0.6667, 0.37], ["C", 0.3333, 0.0, 0.37], ["C", 0.1667, 0.1667, 0.37], ["C", 0.3333, 0.5, 0.37], ["C", 0.5, 0.8333, 0.37], ["C", 0.5, 0.3333, 0.37], ["C", 0.6667, 0.6667, 0.37], ["C", 0.8333, 0.0, 0.37], ["C", 0.6667, 0.1667, 0.37], ["C", 0.8333, 0.5, 0.37], ["C", 0.0, 0.8333, 0.37], ["C", 0.0, 0.3333, 0.37], ["H", 0.1667, 0.6667, 0.3463], ["H", 0.3333, 0.0, 0.3463], ["H", 0.1667, 0.1667, 0.3463], ["H", 0.3333, 0.5, 0.3463], ["H", 0.5, 0.8333, 0.3463], ["H", 0.5, 0.3333, 0.3463], ["H", 0.6667, 0.6667, 0.3463], ["H", 0.8333, 0.0, 0.3463], ["H", 0.6667, 0.1667, 0.3463], ["H", 0.8333, 0.5, 0.3463], ["H", 0.0, 0.8333, 0.3463], ["H", 0.0, 0.3333, 0.3463], ["Si", 0.9998, 0.4993, 0.999], ["Si", 0.1652, 0.8314, 0.0026], ["Si", 0.0048, 0.9991, 0.0002], ["Si", 0.1655, 0.3321, 0.999], ["Si", 0.3311, 0.6644, 0.9997], ["Si", 0.3349, 0.1664, 0.0002], ["Si", 0.4987, 0.5014, 0.9999], ["Si", 0.6675, 0.8352, 0.9992], ["Si", 0.495, 0.996, 0.9993], ["Si", 0.6654, 0.3344, 0.0011], ["Si", 0.8344, 0.668, 0.0002], ["Si", 0.8301, 0.1683, 0.0002], ["C", 0.1662, 0.6646, 0.0141], ["C", 0.3328, 0.9992, 0.0144], ["C", 0.1689, 0.1682, 0.0135], ["C", 0.331, 0.4991, 0.0137], ["C", 0.499, 0.8319, 0.0132], ["C", 0.4995, 0.3343, 0.0141], ["C", 0.6672, 0.6687, 0.0132], ["C", 0.8349, 0.0017, 0.0128], ["C", 0.662, 0.164, 0.0136], ["C", 0.8336, 0.5, 0.014], ["C", 0.9997, 0.8325, 0.0152], ["C", 0.999, 0.3325, 0.0134], ["Si", 0.1663, 0.6655, 0.0558], ["Si", 0.3336, 0.0001, 0.056], ["Si", 0.1673, 0.1674, 0.0555], ["Si", 0.3326, 0.4997, 0.0554], ["Si", 0.4996, 0.8329, 0.0554], ["Si", 0.4997, 0.3335, 0.0557], ["Si", 0.6668, 0.6672, 0.0553], ["Si", 0.8337, 0.0003, 0.0553], ["Si", 0.6654, 0.1657, 0.0556], ["Si", 0.8337, 0.5001, 0.0556], ["Si", 0.9997, 0.8331, 0.0562], ["Si", 1.0, 0.3333, 0.0554], ["C", 0.1667, 0.5, 0.0696], ["C", 0.3333, 0.8333, 0.0696], ["C", 0.1667, 1.0, 0.0696], ["C", 0.3333, 0.3333, 0.0696], ["C", 0.5, 0.6667, 0.0696], ["C", 0.5, 0.1667, 0.0696], ["C", 0.6667, 0.5, 0.0696], ["C", 0.8333, 0.8333, 0.0696], ["C", 0.6667, 1.0, 0.0696], ["C", 0.8333, 0.3333, 0.0696], ["C", 0.0, 0.6667, 0.0696], ["C", 0.0, 0.1667, 0.0696], ["Si", 0.1667, 0.5, 0.1116], ["Si", 0.3333, 0.8333, 0.1116], ["Si", 0.1667, 1.0, 0.1116], ["Si", 0.3333, 0.3333, 0.1116], ["Si", 0.5, 0.6667, 0.1116], ["Si", 0.5, 0.1667, 0.1116], ["Si", 0.6667, 0.5, 0.1116], ["Si", 0.8333, 0.8333, 0.1116], ["Si", 0.6667, 1.0, 0.1116], ["Si", 0.8333, 0.3333, 0.1116], ["Si", 0.0, 0.6667, 0.1116], ["Si", 0.0, 0.1667, 0.1116], ["C", 0.1667, 0.6667, 0.1255], ["C", 0.3333, 0.0, 0.1255], ["C", 0.1667, 0.1667, 0.1255], ["C", 0.3333, 0.5, 0.1255], ["C", 0.5, 0.8333, 0.1255], ["C", 0.5, 0.3333, 0.1255], ["C", 0.6667, 0.6667, 0.1255], ["C", 0.8333, 0.0, 0.1255], ["C", 0.6667, 0.1667, 0.1255], ["C", 0.8333, 0.5, 0.1255], ["C", 0.0, 0.8333, 0.1255], ["C", 0.0, 0.3333, 0.1255], ["Si", 0.1667, 0.6667, 0.1673], ["Si", 0.3333, 0.0, 0.1673], ["Si", 0.1667, 0.1667, 0.1673], ["Si", 0.3333, 0.5, 0.1673], ["Si", 0.5, 0.8333, 0.1673], ["Si", 0.5, 0.3333, 0.1673], ["Si", 0.6667, 0.6667, 0.1673], ["Si", 0.8333, 0.0, 0.1673], ["Si", 0.6667, 0.1667, 0.1673], ["Si", 0.8333, 0.5, 0.1673], ["Si", 0.0, 0.8333, 0.1673], ["Si", 0.0, 0.3333, 0.1673], ["C", 1.0, 0.5, 0.1812], ["C", 0.1667, 0.8333, 0.1812], ["C", 0.0, 0.0, 0.1812], ["C", 0.1667, 0.3333, 0.1812], ["C", 0.3333, 0.6667, 0.1812], ["C", 0.3333, 0.1667, 0.1812], ["C", 0.5, 0.5, 0.1812], ["C", 0.6667, 0.8333, 0.1812], ["C", 0.5, 1.0, 0.1812], ["C", 0.6667, 0.3333, 0.1812], ["C", 0.8333, 0.6667, 0.1812], ["C", 0.8333, 0.1667, 0.1812], ["Si", 1.0, 0.5, 0.2231], ["Si", 0.1667, 0.8333, 0.2231], ["Si", 0.0, 0.0, 0.2231], ["Si", 0.1667, 0.3333, 0.2231], ["Si", 0.3333, 0.6667, 0.2231], ["Si", 0.3333, 0.1667, 0.2231], ["Si", 0.5, 0.5, 0.2231], ["Si", 0.6667, 0.8333, 0.2231], ["Si", 0.5, 1.0, 0.2231], ["Si", 0.6667, 0.3333, 0.2231], ["Si", 0.8333, 0.6667, 0.2231], ["Si", 0.8333, 0.1667, 0.2231], ["C", 0.1667, 0.6667, 0.2371], ["C", 0.3333, 0.0, 0.2371], ["C", 0.1667, 0.1667, 0.2371], ["C", 0.3333, 0.5, 0.2371], ["C", 0.5, 0.8333, 0.2371], ["C", 0.5, 0.3333, 0.2371], ["C", 0.6667, 0.6667, 0.2371], ["C", 0.8333, 0.0, 0.2371], ["C", 0.6667, 0.1667, 0.2371], ["C", 0.8333, 0.5, 0.2371], ["C", 0.0, 0.8333, 0.2371], ["C", 0.0, 0.3333, 0.2371], ["H", 0.1667, 0.6667, 0.2608], ["H", 0.3333, 0.0, 0.2608], ["H", 0.1667, 0.1667, 0.2608], ["H", 0.3333, 0.5, 0.2608], ["H", 0.5, 0.8333, 0.2608], ["H", 0.5, 0.3333, 0.2608], ["H", 0.6667, 0.6667, 0.2608], ["H", 0.8333, 0.0, 0.2608], ["H", 0.6667, 0.1667, 0.2608], ["H", 0.8333, 0.5, 0.2608], ["H", 0.0, 0.8333, 0.2608], ["H", 0.0, 0.3333, 0.2608], ["Hf", 0.993, 0.5512, 0.8008], ["O", 0.8419, 0.6721, 0.6428], ["O", 0.8233, 0.1698, 0.8586], ["La", 0.5499, 0.3729, 0.802], ["O", 0.4793, 0.405, 0.8724], ["O", 0.4182, 0.5107, 0.8135], ["La", 0.7371, 0.1345, 0.81], ["La", 0.3758, 0.7633, 0.6725], ["O", 0.4229, 0.629, 0.9129], ["Hf", 0.3272, 0.3497, 0.6733], ["O", 0.666, 0.9401, 0.904], ["O", 0.3523, 0.1404, 0.9054], ["O", 0.4943, 0.5005, 0.9643], ["O", 0.6496, 0.7069, 0.8642], ["O", 0.1053, 0.2784, 0.8377], ["O", 0.3242, 0.6558, 0.852], ["O", 0.7141, 0.7052, 0.6971], ["O", 0.833, 0.534, 0.9125], ["O", 0.3341, 0.9543, 0.7026], ["O", 0.6541, 0.5678, 0.7642], ["Hf", 0.9982, 0.6757, 0.9376], ["O", 0.3078, 0.7449, 0.7467], ["O", 0.6683, 0.3665, 0.6416], ["O", 0.3294, 0.6623, 0.9625], ["O", 0.1377, 0.6411, 0.6987], ["Hf", 0.2765, 0.9875, 0.8031], ["La", 0.8158, 0.9341, 0.6775], ["La", 0.822, 0.7861, 0.7885], ["O", 0.6146, 0.8314, 0.769], ["Hf", 0.5055, 0.8247, 0.9342], ["O", 0.4631, 0.002, 0.7932], ["La", 0.8998, 0.0473, 0.932], ["O", 0.4743, 0.9763, 0.9622], ["O", 0.2179, 0.1627, 0.7034], ["Hf", 0.0151, 0.3436, 0.8687], ["N", 0.2931, 0.1956, 0.801], ["Hf", 0.432, 0.5683, 0.8711], ["N", 0.1495, 0.4995, 0.789], ["Hf", 0.2954, 0.9827, 0.9356], ["O", 0.9653, 0.3013, 0.913], ["O", 0.8406, 0.9569, 0.82], ["Hf", 0.1494, 0.7967, 0.7329], ["O", 0.5176, 0.4067, 0.7004], ["Hf", 0.192, 0.4891, 0.932], ["N", 0.4881, 0.5005, 0.6451], ["Hf", 0.7594, 0.9283, 0.8617], ["La", 0.735, 0.4204, 0.7384], ["O", 0.8497, 0.6751, 0.9643], ["N", 0.0042, 0.5022, 0.9604], ["O", 0.6296, 0.269, 0.8372], ["O", 0.1197, 0.5986, 0.9081], ["Hf", 0.6616, 0.5333, 0.6702], ["La", 0.5085, 0.3635, 0.93], ["O", 0.2879, 0.9974, 0.8487], ["La", 0.5337, 0.6441, 0.731], ["O", 0.8296, 0.6119, 0.8176], ["O", 0.1604, 0.764, 0.8115], ["Hf", 0.0012, 0.6508, 0.6698], ["La", 0.2118, 0.1565, 0.8674], ["O", 0.1646, 0.8273, 0.9661], ["O", 0.0181, 0.9963, 0.9646], ["O", 0.2151, 0.32, 0.7554], ["O", 0.8158, 0.4895, 0.6902], ["O", 0.5739, 0.8746, 0.702], ["O", 0.9595, 0.0227, 0.8823], ["O", 0.666, 0.8502, 0.9625], ["La", 0.1348, 0.4775, 0.7359], ["O", 0.8244, 0.1501, 0.6457], ["N", 0.1741, 0.8234, 0.6459], ["O", 0.1624, 0.3357, 0.9623], ["N", 0.3357, 0.175, 0.6474], ["O", 0.3197, 0.5145, 0.7004], ["O", 0.7199, 0.1992, 0.7206], ["O", 0.8189, 0.1775, 0.9635], ["O", 0.5873, 0.9357, 0.8408], ["La", 0.5398, 0.0826, 0.8746], ["O", 0.6652, 0.271, 0.9052], ["Hf", 0.2802, 0.1727, 0.7482], ["O", 0.1115, 0.8558, 0.9109], ["O", 0.4959, 0.9858, 0.6435], ["La", 0.5216, 0.9926, 0.741], ["O", 0.1774, 0.3416, 0.6445], ["O", 0.006, 0.5071, 0.6421], ["O", 0.649, 0.8229, 0.6429], ["Hf", 0.821, 0.3371, 0.9367], ["La", 0.1805, 0.7502, 0.8687], ["O", 0.9912, 0.6218, 0.7558], ["La", 0.6589, 0.1913, 0.6716], ["O", 0.813, 0.3622, 0.7852], ["Hf", 0.2078, 0.0013, 0.6733], ["O", 0.9808, 0.4923, 0.8477], ["O", 0.4877, 0.2352, 0.7532], ["O", 0.0343, 0.827, 0.6986], ["N", 0.1733, 0.9593, 0.7607], ["O", 0.3838, 0.8904, 0.9091], ["Hf", 0.2232, 0.3568, 0.8011], ["O", 0.0154, 0.994, 0.6456], ["La", 0.7411, 0.493, 0.8652], ["La", 0.3968, 0.7358, 0.8028], ["O", 0.3458, 0.1586, 0.9638], ["O", 0.6683, 0.3355, 0.9646], ["O", 0.217, 0.3949, 0.8906]]}, "definitions": "The barrier for holes is the channel's valence edge less the insulator's, and that for electrons is the insulator's conduction edge less the channel's. By our own rule, the glass's valence edge passes over one filled level for every 20 anions, which in oxides usually puts it 0.2 to 0.7 eV under the highest, and with nitrogen can put it further. Its conduction edge passes over up to as many empty levels that are spread over fewer than ten atoms.", "run_times": ["r²SCAN and HSE06 on the channel's crystal (8 atoms): 8 s on 16 vCPUs (Intel Xeon).", "melt, quench and vibrations of the glass with PET-MAD, 6 runs (96 atoms): 1,494 to 1,946 s each on 4 vCPUs (AMD EPYC).", "r²SCAN relaxation of the glass in the DFT code, 6 runs (96 atoms): 214 to 1,687 s each on 16 vCPUs (Intel Xeon).", "levels of the glass in the DFT code, once with HSE06 and twice with dielectric-dependent PBE0, 6 runs (96 atoms): 735 to 1,010 s each on 16 vCPUs (Intel Xeon).", "melt and quench of the insulator on the channel with PET-MAD, 10 runs (270 atoms): 525 to 1,299 s each on 16 vCPUs (AMD EPYC, Intel Xeon).", "r²SCAN relaxation of the stack in the DFT code, 10 runs (366 atoms): 244 to 863 s each on 16 vCPUs (Intel Xeon)."]}